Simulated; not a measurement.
{"material": "amorphous In₅₆Ge₂₃Si₂₁ oxide", "family": "amorphous oxide semiconductors", "design": {"base": "In", "second": "Ge", "second_percent": 23, "third": "Si", "third_percent": 21, "fourth": null, "fourth_percent": 0}, "nominal_atomic_percent": {"Ge": 8.46, "In": 20.59, "O": 63.24, "Si": 7.72}, "method": "One cell of this glass, which learned potentials quenched from the melt and DFT then relaxed. One cell's values scatter about the glass's. Springs kept the hot anions from pairing. So fast a quench leaves more disorder than a real glass has, and the composition may really crystallise or unmix. VASP then calculated the cells in r²SCAN+rVV10 at one k-point, without spin. A cell counts as relaxed if no force is over 0.15 eV/Å. A learned potential proposes how the ions follow a strain or a field, and directions in which it slides are pinned. That can leave one cell's modulus a fifth too high. The moduli are Voigt's averages, an upper bound. Neighbours are counted within 1.32 times the cation's usual distance to its three nearest anions, and their means are over the cations. The mean bond length averages each kind of bond's median. The formation energy is from the elements' crystals and molecules, whose runs had their own cutoff and k-meshes, with no correction. The electrons' responses are plain r²SCAN's. The spectrum is of independent electrons on a finer mesh, with the empty bands raised by HSE06's shift. Tauc's line is fitted where α is 30,000 to 200,000 per cm, and no gap is given where it ends well below the cells' lowest transitions. The index is at 633 nm, from ε∞ in a finite field, with that spectrum's dispersion.", "check_against_measurements": {"summary": "Against measurements on dense films and bulk glasses of oxides and oxynitrides, this method's mean error, and its root-mean-square error in a change, were: density 1% low and 5% (45 cases); Young's modulus 18% low and 21% (29 cases); index 1% high and 3% (34 cases); dielectric constant κ 3% low and 37% (76 cases); Tauc gap 13% low and 23% (31 cases, and 1 with no value). Over amorphous materials of all sorts, they were 1% high and 2% for 50 bond lengths, and 1% high and 13% for 53 coordination numbers. No formation energy or thermal conductivity was compared.", "properties": {"density": {"bar": "met", "least_change_taken_as_resolved": "12%"}, "Young's modulus": {"bar": "missed, with an error in a change of 21% (23% among films), against a bar of 11% and 64% for predicting no change", "least_change_taken_as_resolved": "26%"}, "refractive index": {"bar": "missed, with an error in a change of 4.1% among films, against a bar of 3.5% and 19% for predicting no change", "least_change_taken_as_resolved": "7%"}, "dielectric constant κ": {"bar": "missed, with an error in a change of 37% (45% among films), against a bar of 15% and 90% for predicting no change", "least_change_taken_as_resolved": "57%"}, "mean bond length": {"bar": "missed, with an error in a change of 2.7% among films, against a bar of 2% and 22% for predicting no change", "least_change_taken_as_resolved": "4%"}, "mean coordination number": {"bar": "missed, with an error in a change of 13% (15% among films), against a bar of 10% and 69% for predicting no change", "least_change_taken_as_resolved": "17%"}}}, "atoms_in_the_cell": {"Ge": 8, "In": 20, "O": 62, "Si": 8}, "density_g_per_cm3": 5.496, "youngs_modulus_gpa": 84.774, "mean_coordination": 5.0, "mean_bond_length_angstrom": 2.001, "formation_energy_ev_per_atom": -2.058, "bulk_modulus_gpa": 76.554, "shear_modulus_gpa": 32.223, "failures": [], "structure_from_the_learned_potential": {"cubic_cell_side_angstrom": 10.761, "positions_angstrom": {"Ge": [[10.018, 9.145, 6.103], [1.419, 10.436, 7.519], [1.036, 1.526, 2.138], [5.459, 7.601, 5.588], [5.351, 2.46, 0.322], [3.807, 8.53, 7.993], [7.534, 7.747, 9.24], [6.597, 6.303, 1.196]], "In": [[3.517, 2.322, 3.187], [8.246, 5.155, 4.869], [2.654, 0.673, 10.168], [1.746, 7.051, 6.049], [8.704, 0.887, 2.535], [7.195, 4.799, 8.564], [10.747, 9.357, 0.111], [7.794, 8.194, 3.657], [0.09, 6.462, 2.427], [1.339, 4.046, 4.691], [5.763, 10.759, 4.646], [6.503, 9.787, 0.968], [3.417, 6.291, 3.03], [4.827, 4.507, 5.62], [5.773, 0.3, 8.696], [1.742, 3.989, 0.528], [2.79, 6.734, 10.376], [4.042, 3.866, 8.721], [8.55, 1.643, 10.25], [1.168, 9.574, 3.403]], "O": [[3.729, 2.373, 1.087], [5.904, 3.621, 9.862], [10.65, 7.79, 7.302], [4.095, 7.988, 0.52], [6.606, 0.173, 6.585], [9.146, 6.506, 3.647], [0.906, 10.467, 9.182], [2.357, 0.58, 2.85], [6.224, 3.063, 1.787], [2.132, 9.823, 0.696], [4.606, 10.279, 1.587], [5.362, 5.039, 7.52], [1.497, 5.003, 6.689], [9.098, 10.669, 0.532], [7.974, 2.353, 3.733], [4.027, 9.903, 9.035], [10.696, 8.503, 2.021], [3.954, 0.33, 5.625], [0.925, 7.655, 9.834], [3.184, 6.949, 8.307], [10.582, 5.575, 8.651], [7.176, 10.346, 2.914], [5.653, 8.749, 4.29], [6.948, 6.785, 5.236], [3.524, 4.824, 10.497], [3.523, 4.298, 3.994], [10.461, 4.908, 0.906], [2.926, 8.467, 2.853], [9.154, 2.641, 1.251], [7.928, 5.148, 1.433], [0.526, 8.389, 4.959], [4.322, 1.723, 9.489], [4.12, 2.839, 6.778], [7.276, 7.899, 1.626], [5.385, 1.934, 3.968], [8.646, 3.845, 9.882], [6.791, 9.278, 9.634], [8.808, 9.452, 4.891], [1.758, 3.747, 9.049], [7.831, 6.723, 7.898], [6.426, 4.289, 4.26], [5.298, 5.941, 2.23], [2.429, 9.034, 6.956], [8.122, 4.032, 6.718], [10.509, 3.142, 7.538], [8.962, 1.508, 6.17], [6.478, 1.029, 0.048], [1.975, 5.994, 1.489], [1.383, 3.197, 2.622], [10.635, 0.553, 2.997], [10.005, 3.789, 5.036], [2.206, 2.201, 5.091], [3.97, 6.655, 5.292], [1.088, 1.811, 0.398], [0.323, 10.595, 6.217], [1.437, 6.055, 4.115], [5.334, 8.414, 7.135], [2.382, 1.128, 7.572], [8.94, 9.833, 7.452], [7.745, 1.226, 8.444], [9.281, 7.872, 9.743], [6.624, 6.477, 10.179]], "Si": [[3.465, 9.156, 1.44], [9.388, 3.05, 6.369], [0.718, 4.366, 7.999], [3.204, 1.601, 6.225], [8.149, 0.428, 7.061], [9.011, 4.195, 0.693], [6.546, 2.931, 3.353], [10.493, 7.179, 8.831]]}}, "structure_relaxed_by_dft": {"cubic_cell_side_angstrom": 10.734, "positions_angstrom": {"Ge": [[9.976, 9.1, 6.086], [1.401, 10.389, 7.477], [1.005, 1.519, 2.127], [5.463, 7.571, 5.575], [5.325, 2.462, 0.309], [3.809, 8.506, 7.97], [7.516, 7.738, 9.195], [6.575, 6.281, 1.175]], "In": [[3.504, 2.297, 3.181], [8.233, 5.128, 4.837], [2.604, 0.685, 10.089], [1.746, 7.018, 6.05], [8.664, 0.891, 2.521], [7.182, 4.787, 8.534], [10.713, 9.33, 0.122], [7.781, 8.166, 3.625], [0.103, 6.448, 2.421], [1.344, 4.031, 4.68], [5.744, 10.719, 4.607], [6.456, 9.758, 0.96], [3.415, 6.293, 3.05], [4.818, 4.479, 5.602], [5.749, 0.308, 8.663], [1.791, 3.98, 0.551], [2.817, 6.764, 10.383], [4.03, 3.883, 8.693], [8.535, 1.638, 10.216], [1.137, 9.558, 3.437]], "O": [[3.695, 2.435, 1.087], [5.898, 3.619, 9.823], [10.638, 7.773, 7.308], [4.132, 8.028, 0.551], [6.579, 0.175, 6.55], [9.127, 6.483, 3.617], [0.867, 10.424, 9.139], [2.332, 0.573, 2.845], [6.21, 3.041, 1.776], [2.134, 9.82, 0.678], [4.594, 10.315, 1.656], [5.352, 5.048, 7.487], [1.512, 4.972, 6.692], [9.075, 10.644, 0.532], [7.96, 2.363, 3.733], [4.004, 9.886, 9.013], [10.665, 8.488, 2.029], [3.945, 0.307, 5.613], [0.933, 7.631, 9.836], [3.186, 6.925, 8.301], [10.561, 5.546, 8.645], [7.148, 10.317, 2.903], [5.622, 8.707, 4.258], [6.96, 6.768, 5.226], [3.538, 4.851, 10.458], [3.517, 4.279, 3.979], [10.461, 4.901, 0.898], [2.899, 8.467, 2.861], [9.14, 2.638, 1.257], [7.913, 5.135, 1.418], [0.501, 8.33, 4.954], [4.297, 1.729, 9.469], [4.118, 2.82, 6.769], [7.252, 7.881, 1.603], [5.371, 1.938, 3.976], [8.636, 3.829, 9.85], [6.757, 9.264, 9.597], [8.771, 9.43, 4.868], [1.763, 3.703, 9.049], [7.84, 6.705, 7.857], [6.404, 4.298, 4.234], [5.274, 5.923, 2.213], [2.433, 8.996, 6.919], [8.097, 4.006, 6.696], [10.489, 3.114, 7.527], [8.951, 1.487, 6.143], [6.458, 1.024, 0.039], [1.996, 5.995, 1.497], [1.359, 3.189, 2.62], [10.585, 0.551, 3.009], [9.993, 3.781, 5.028], [2.196, 2.183, 5.089], [3.959, 6.636, 5.291], [1.064, 1.805, 0.384], [0.32, 10.562, 6.161], [1.434, 6.038, 4.118], [5.346, 8.392, 7.126], [2.376, 1.107, 7.567], [8.905, 9.791, 7.436], [7.722, 1.226, 8.413], [9.256, 7.842, 9.739], [6.597, 6.461, 10.128]], "Si": [[3.456, 9.186, 1.472], [9.37, 3.029, 6.351], [0.725, 4.336, 8.001], [3.2, 1.583, 6.217], [8.123, 0.42, 7.033], [9.011, 4.187, 0.687], [6.528, 2.932, 3.343], [10.474, 7.152, 8.83]]}}, "run_times": ["melt and quench on the learned potential PET-MAD-S 1.6 (with VASP's single points, to correct its pressure), 6 runs (98 to 103 atoms): 3,124 to 14,329 s each on 16 vCPUs (AMD EPYC, Intel Xeon).", "r²SCAN+rVV10 relaxation in VASP, 6 runs (98 to 103 atoms): 735 to 8,930 s each on 16 vCPUs (AMD EPYC).", "r²SCAN response to a field in VASP, 4 runs (98 atoms): 1,321 to 2,398 s each on 16 vCPUs (AMD EPYC, Intel Xeon).", "r²SCAN+rVV10 force constants in VASP, 4 runs (98 atoms): 1,177 to 2,237 s each on 16 vCPUs (AMD EPYC).", "r²SCAN+rVV10 elastic constants in VASP, 6 runs (98 to 103 atoms): 2,263 to 3,655 s each on 16 vCPUs (AMD EPYC).", "HSE06 levels in VASP, 4 runs (98 atoms): 167 to 354 s each on 16 vCPUs (AMD EPYC, Intel Xeon).", "r²SCAN optical spectrum in VASP, 4 runs (98 atoms): 1,367 to 2,161 s each on 16 vCPUs (AMD EPYC, Intel Xeon)."]}